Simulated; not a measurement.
{"material": "amorphous B₅₂Si₂₂Al₁₆Zn₁₀ oxide", "family": "silicate glasses and oxynitrides", "design": {"base": "B", "second": "Si", "second_percent": 22, "third": "Al", "third_percent": 16, "fourth": "Zn", "fourth_percent": 10, "nitrogen": 0}, "nominal_atomic_percent": {"Al": 6.25, "B": 20.31, "O": 60.94, "Si": 8.59, "Zn": 3.91}, "method": "One cell of this glass, which learned potentials quenched from the melt and DFT then relaxed. One cell's values scatter about the glass's. Springs kept the hot anions from pairing. So fast a quench leaves more disorder than a real glass has, and the composition may really crystallise or unmix. VASP then calculated the cells in r²SCAN+rVV10 at one k-point, without spin. A cell counts as relaxed if no force is over 0.15 eV/Å. A learned potential proposes how the ions follow a strain or a field, and directions in which it slides are pinned. That can leave one cell's modulus a fifth too high. The moduli are Voigt's averages, an upper bound. Neighbours are counted within 1.32 times the cation's usual distance to its three nearest anions, and their means are over the cations. The mean bond length averages each kind of bond's median. The formation energy is from the elements' crystals and molecules, whose runs had their own cutoff and k-meshes, with no correction. The electrons' responses are plain r²SCAN's. The spectrum is of independent electrons on a finer mesh, with the empty bands raised by HSE06's shift. Tauc's line is fitted where α is 30,000 to 200,000 per cm, and no gap is given where it ends well below the cells' lowest transitions. The index is at 633 nm, from ε∞ in a finite field, with that spectrum's dispersion.", "check_against_measurements": {"summary": "Against measurements on dense films and bulk glasses of oxides and oxynitrides, this method's mean error, and its root-mean-square error in a change, were: density 1% low and 5% (45 cases); Young's modulus 18% low and 21% (29 cases); index 1% high and 3% (34 cases); dielectric constant κ 3% low and 37% (76 cases); Tauc gap 13% low and 23% (31 cases, and 1 with no value). Over amorphous materials of all sorts, they were 1% high and 2% for 50 bond lengths, and 1% high and 13% for 53 coordination numbers. No formation energy or thermal conductivity was compared.", "properties": {"density": {"bar": "met", "least_change_taken_as_resolved": "12%"}, "Young's modulus": {"bar": "missed, with an error in a change of 21% (23% among films), against a bar of 11% and 64% for predicting no change", "least_change_taken_as_resolved": "26%"}, "refractive index": {"bar": "missed, with an error in a change of 4.1% among films, against a bar of 3.5% and 19% for predicting no change", "least_change_taken_as_resolved": "7%"}, "dielectric constant κ": {"bar": "missed, with an error in a change of 37% (45% among films), against a bar of 15% and 90% for predicting no change", "least_change_taken_as_resolved": "57%"}, "Tauc gap": {"bar": "missed, with an error in a change of 23%, against a bar of 9% and 39% for predicting no change", "least_change_taken_as_resolved": "26%"}, "mean bond length": {"bar": "missed, with an error in a change of 2.7% among films, against a bar of 2% and 22% for predicting no change", "least_change_taken_as_resolved": "4%"}, "mean coordination number": {"bar": "missed, with an error in a change of 13% (15% among films), against a bar of 10% and 69% for predicting no change", "least_change_taken_as_resolved": "17%"}}}, "atoms_in_the_cell": {"Al": 6, "B": 20, "O": 61, "Si": 9, "Zn": 4}, "density_g_per_cm3": 2.402, "youngs_modulus_gpa": 52.451, "mean_coordination": 3.59, "mean_bond_length_angstrom": 1.591, "formation_energy_ev_per_atom": -2.626, "static_dielectric_constant": 4.423, "refractive_index": 1.525, "tauc_gap_ev": 6.177, "bulk_modulus_gpa": 32.835, "shear_modulus_gpa": 21.256, "electronic_dielectric_constant": 2.296, "hse06_gap_between_levels_at_gamma_ev": 6.003, "failures": [], "structure_from_the_learned_potential": {"cubic_cell_side_angstrom": 10.906, "positions_angstrom": {"Al": [[10.542, 7.858, 6.319], [0.879, 3.007, 7.698], [8.718, 3.727, 6.779], [9.779, 7.884, 3.318], [7.999, 0.204, 10.01], [3.857, 3.808, 0.744]], "B": [[3.765, 0.277, 8.011], [5.981, 7.503, 7.736], [10.893, 9.515, 2.236], [5.847, 4.343, 9.711], [7.294, 6.135, 5.997], [5.533, 3.613, 3.312], [6.113, 5.948, 3.903], [6.072, 10.059, 7.768], [6.499, 9.35, 0.695], [0.488, 5.938, 7.957], [0.83, 1.635, 2.651], [6.974, 2.489, 8.724], [3.652, 9.251, 4.176], [2.484, 4.566, 7.507], [0.996, 5.163, 1.547], [1.895, 10.113, 0.637], [9.58, 7.305, 8.749], [2.053, 1.078, 9.495], [1.823, 2.818, 0.985], [2.831, 0.187, 2.761]], "O": [[9.624, 0.085, 9.331], [2.152, 1.377, 2.963], [3.371, 10.554, 3.897], [6.106, 3.554, 8.639], [2.02, 8.771, 0.171], [6.921, 5.02, 10.324], [8.212, 5.187, 5.967], [5.116, 7.088, 8.721], [9.122, 6.764, 2.207], [7.378, 10.562, 7.906], [1.229, 4.771, 8.278], [6.798, 0.707, 5.567], [7.138, 1.733, 9.786], [9.391, 5.027, 0.155], [3.54, 6.904, 1.496], [10.714, 1.481, 3.434], [5.02, 3.841, 2.038], [5.908, 8.803, 7.323], [5.517, 8.386, 0.811], [2.804, 6.575, 9.917], [10.714, 6.519, 8.983], [4.658, 4.476, 10.312], [3.405, 5.543, 7.544], [9.384, 0.386, 6.37], [7.008, 9.815, 1.896], [9.593, 8.274, 7.8], [8.078, 4.351, 2.308], [4.472, 8.507, 3.383], [1.647, 0.112, 10.375], [2.065, 4.213, 1.345], [8.472, 6.901, 9.421], [8.842, 4.356, 8.505], [0.504, 6.386, 6.704], [6.801, 6.591, 7.195], [5.714, 4.666, 4.162], [2.925, 10.46, 1.565], [1.052, 1.908, 9.038], [2.457, 3.362, 6.952], [5.109, 0.072, 7.961], [3.325, 1.096, 8.983], [2.878, 10.645, 7.12], [2.926, 2.37, 0.397], [8.319, 2.721, 5.113], [1.106, 6.372, 0.982], [2.831, 8.124, 7.825], [3.141, 8.678, 5.306], [7.703, 2.24, 7.517], [6.903, 9.793, 10.41], [10.836, 4.731, 2.241], [10.397, 3.041, 6.678], [0.532, 10.325, 1.314], [5.872, 6.473, 2.602], [8.762, 0.557, 0.751], [0.509, 8.462, 2.851], [6.717, 6.684, 4.833], [9.547, 7.853, 4.972], [0.659, 2.183, 1.304], [9.493, 9.656, 2.574], [0.782, 9.238, 6.557], [5.908, 2.377, 3.696], [8.008, 0.877, 3.278]], "Si": [[7.873, 0.738, 6.78], [4.839, 7.671, 2.079], [8.311, 10.753, 2.112], [9.312, 5.223, 1.788], [7.245, 1.76, 4.38], [3.536, 6.853, 8.516], [2.361, 7.247, 0.413], [8.506, 5.283, 9.746], [2.409, 9.168, 6.667]], "Zn": [[10.139, 1.815, 5.145], [10.265, 10.212, 7.766], [10.64, 0.727, 10.839], [6.604, 5.007, 1.371]]}}, "structure_relaxed_by_dft": {"cubic_cell_side_angstrom": 10.89, "positions_angstrom": {"Al": [[10.497, 7.871, 6.289], [0.977, 2.981, 7.611], [8.757, 3.71, 6.767], [9.732, 7.905, 3.318], [7.976, 0.299, 10.001], [3.807, 3.852, 0.724]], "B": [[3.782, 0.017, 8.068], [6.082, 7.351, 7.805], [0.007, 9.505, 2.26], [5.794, 4.379, 9.675], [7.262, 6.027, 5.995], [5.482, 3.63, 3.289], [6.103, 5.955, 3.89], [6.212, 9.808, 7.959], [6.466, 9.376, 0.681], [0.486, 5.917, 7.914], [0.815, 1.627, 2.636], [7.0, 2.585, 8.725], [3.641, 9.267, 4.164], [2.517, 4.607, 7.398], [0.975, 5.175, 1.547], [1.914, 10.114, 0.641], [9.57, 7.281, 8.732], [2.196, 1.038, 9.487], [1.796, 2.828, 0.958], [2.849, 0.221, 2.75]], "O": [[9.611, 0.148, 9.323], [2.153, 1.409, 2.923], [3.378, 10.581, 3.899], [6.059, 3.584, 8.609], [2.02, 8.773, 0.169], [6.884, 5.039, 10.294], [8.294, 5.197, 5.979], [5.047, 7.213, 8.701], [9.101, 6.792, 2.187], [7.232, 10.771, 8.035], [1.254, 4.753, 8.193], [6.684, 0.77, 5.594], [7.205, 1.88, 9.821], [9.349, 5.022, 0.173], [3.535, 6.888, 1.462], [10.691, 1.417, 3.423], [4.977, 3.861, 2.008], [6.636, 8.576, 7.602], [5.488, 8.405, 0.79], [2.762, 6.582, 9.865], [10.684, 6.459, 8.961], [4.607, 4.522, 10.276], [3.409, 5.607, 7.474], [9.262, 0.356, 6.357], [7.005, 9.784, 1.892], [9.62, 8.276, 7.813], [8.034, 4.383, 2.345], [4.435, 8.5, 3.366], [1.655, 0.144, 10.387], [2.04, 4.226, 1.333], [8.439, 6.88, 9.378], [8.826, 4.327, 8.505], [0.483, 6.402, 6.672], [6.556, 6.269, 7.159], [5.656, 4.683, 4.145], [2.956, 10.458, 1.565], [1.279, 1.881, 8.909], [2.509, 3.418, 6.807], [4.926, 10.181, 7.984], [3.517, 0.875, 9.079], [2.791, 10.674, 7.134], [2.893, 2.399, 0.337], [8.294, 2.716, 5.102], [1.087, 6.378, 0.968], [2.712, 8.139, 7.792], [3.119, 8.704, 5.296], [7.697, 2.304, 7.503], [6.857, 9.874, 10.39], [10.801, 4.749, 2.254], [10.422, 2.981, 6.657], [0.56, 10.324, 1.349], [5.87, 6.497, 2.591], [8.745, 0.575, 0.777], [0.508, 8.445, 2.887], [6.755, 6.642, 4.824], [9.473, 7.869, 4.968], [0.628, 2.201, 1.292], [9.485, 9.65, 2.578], [0.718, 9.28, 6.475], [5.888, 2.396, 3.652], [7.964, 0.835, 3.326]], "Si": [[7.774, 0.79, 6.793], [4.821, 7.674, 2.059], [8.294, 10.736, 2.129], [9.276, 5.239, 1.805], [7.194, 1.77, 4.381], [3.491, 6.903, 8.467], [2.345, 7.243, 0.391], [8.482, 5.266, 9.734], [2.339, 9.2, 6.63]], "Zn": [[10.094, 1.753, 5.127], [10.214, 10.226, 7.752], [10.634, 0.73, 10.839], [6.575, 5.009, 1.344]]}}, "run_times": ["melt and quench on the learned potential PET-MAD-S 1.6 (with VASP's single points, to correct its pressure), 6 runs (97 to 102 atoms): 3,743 to 3,987 s each on 4 vCPUs (Intel Xeon).", "r²SCAN+rVV10 relaxation in VASP, 6 runs (97 to 102 atoms): 630 to 1,881 s each on 16 vCPUs (AMD EPYC, Intel Xeon).", "r²SCAN response to a field in VASP, 4 runs (97 to 102 atoms): 660 to 1,943 s each on 16 vCPUs (AMD EPYC, Intel Xeon).", "r²SCAN+rVV10 force constants in VASP, 4 runs (97 to 102 atoms): 1,220 to 1,650 s each on 16 vCPUs (AMD EPYC, Intel Xeon).", "r²SCAN+rVV10 elastic constants in VASP, 6 runs (97 to 102 atoms): 1,466 to 2,540 s each on 16 vCPUs (AMD EPYC, Intel Xeon).", "HSE06 levels in VASP, 4 runs (97 to 102 atoms): 102 to 390 s each on 16 vCPUs (AMD EPYC, Intel Xeon).", "r²SCAN optical spectrum in VASP, 4 runs (97 to 102 atoms): 314 to 499 s each on 16 vCPUs (AMD EPYC, Intel Xeon).", "r²SCAN response to a field in VASP (again, by damped steps, as the Born charges had missed their sum rule) (100 atoms): 2,029 s on 16 vCPUs (AMD EPYC)."]}